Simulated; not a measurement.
{"material": "CoSn₂ on GaN(10-10)", "family": "contacts to nitride semiconductors", "design": {"semiconductor": "GaN", "face": "(10-10)", "contact": "CoSn2"}, "name": "CoSn₂ on GaN(10-10)", "semiconductor": "GaN", "semiconductor_face": "(10-10)", "contact": "CoSn2", "contact_structure": "relaxed from COD 1524261", "contact_space_group": "I4/mcm", "spin": "none, so any magnetic order is left out", "terminating_element": null, "segregated_element": null, "method": "Periodic cells of alternating semiconductor and contact, each with two interfaces and its own orientation of the contact, which takes the strain. The learned potential PET-MAD chose each cell's endings and arrangement. Our DFT code then relaxed all but the semiconductor's middle in r²SCAN (PAW, 480 eV). A barrier joins r²SCAN's Fermi level to the bulk's HSE06 band edges through the electrostatic potential in that middle, with spin–orbit coupling in the valence edge. It and the interface energy are means of the cell's two interfaces. The interface energy is against the bulk semiconductor and the strained contact, whose strain energy is the learned potential's, at the chemical potentials given, which are in the middle of any range that is left free, and against the pure element for any added atoms. That with no reservoir has each cell at the potentials that favour it least, of those that the two crystals allow. A relaxation has settled once its forces are under 0.12 eV/Å and the next step promises under 0.03 eV, or once they are under 0.35 eV/Å and two steps have gained under 0.03 eV.", "check_against_measurements": {"summary": "This method failed its comparison with measurements on such contacts. Against published electron barriers of 13 contacts on GaN and AlN, it was 1.16 eV off (root mean square), though studies of n-type and p-type layers differ by more than that among themselves. Within one study, the difference between two contacts was 1.00 eV off, which is worse than the 0.42 eV of predicting none. AlGaN₂, BN, most compounds and interface energies are unchecked. That comparison came before the search was made to favour stoichiometric faces, and a rerun of most of its cases was still worse than predicting none. The calculated gaps of GaN and AlN are 3.15 and 5.61 eV, against a measured 3.43 (Liu et al., MRS Proceedings) and 6.02 (Physical Review B 82, 075208, 2010). So these values are this method's, and aren't known to be a real contact's.", "properties": {}}, "notes": ["every interface is clean and at 0 K; the search lets the outer 3 to 4 Å of each crystal mix, which for a reactive metal can take up most or all of the contact, as that may be only 11 Å thick", "the search is short and can miss the lowest arrangement, and the barriers have no image lowering or band bending", "the k-mesh is shifted to leave out the zone's centre, so states at a band's very edge aren't sampled; a negative barrier means that the Fermi level lies in the band, and its size is rough", "VASP supplied the band edges' small steps from the k-mesh to the true extrema, and the spin–orbit shift", "in choosing the cells, any more or less N than a stoichiometric face has was priced at whichever end of the semiconductor's range of chemical potentials favours it least"], "electron_barrier_eV": 1.13, "hole_barrier_eV": 2.03, "hse06_band_gap_eV": 3.15, "interface_energy_J_per_m2": 1.58, "interface_energy_with_no_reservoir_J_per_m2": 1.58, "values_are": "means over the cells", "cells_without_a_result": 0, "barrier_standard_error_eV": 0.16, "barrier_standard_error_is": "from the 0.27 eV by which such a contact's cells usually scatter", "chemical_potentials_against_the_elements_eV": {"Ga": -0.65, "N": -0.65, "Co": 0.03, "Sn": 0.03}, "cells": [{"contact_face": "(110)", "contact_strains_percent": [4.2, -1.6], "area_angstrom2": 49.7, "formula": "Co12Ga48N48Sn23", "electron_barrier_eV": 1.23, "hole_barrier_eV": 1.93, "interface_energy_J_per_m2": 1.47, "rough_electron_barriers_at_the_semiconductors_upper_and_lower_faces_from_the_field_in_its_middle_eV": [1.39, 1.07], "k_mesh": [6, 4, 1], "largest_force_eV_per_angstrom": 0.065, "relaxation_settled": true, "thickest_mixed_layer_angstrom": 0.0, "contact_atoms": 35, "contact_atoms_over_3.6_angstrom_from_the_semiconductors": 23, "structure_from_the_learned_potential": {"lattice_angstrom": [[0.0, 5.194, 0.0], [-9.565, 0.0, 0.0], [-4.701, -0.37, 35.616]], "species": ["Sn", "Sn", "Co", "Co", "Co", "Co", "Sn", "Sn", "Sn", "Sn", "Sn", "N", "N", "Ga", "N", "Ga", "Ga", "Ga", "N", "Ga", "Ga", "N", "N", "N", "Ga", "N", "N", "Ga", "Ga", "N", "N", "N", "Ga", "Ga", "Ga", "Ga", "N", "Ga", "N", "Ga", "N", "Ga", "N", "Ga", "N", "Ga", "N", "Ga", "N", "Ga", "N", "Ga", "N", "Ga", "N", "Ga", "N", "Ga", "N", "Ga", "N", "Ga", "N", "Ga", "N", "Ga", "N", "Ga", "N", "Ga", "N", "Ga", "N", "Ga", "N", "Ga", "N", "Ga", "N", "Ga", "N", "Ga", "N", "Ga", "Ga", "Ga", "N", "N", "N", "N", "N", "Ga", "Ga", "N", "Ga", "Ga", "Ga", "N", "N", "Ga", "N", "N", "N", "Ga", "N", "Ga", "Ga", "Sn", "Sn", "Co", "Co", "Co", "Sn", "Co", "Sn", "Sn", "Sn", "Sn", "Sn", "Sn", "Sn", "Co", "Co", "Co", "Co", "Sn", "Sn", "Sn", "Sn", "Sn", "Sn"], "cartesian_positions_angstrom": [[-0.792, 3.11, -14.838], [-6.025, 0.644, -14.757], [-8.173, 4.408, -14.463], [-1.068, 0.537, -14.45], [-5.618, 3.232, -14.192], [-3.176, 2.106, -14.124], [-3.376, 4.622, -13.644], [-8.831, 0.611, -12.582], [-7.593, 3.077, -12.391], [-4.829, 2.011, -12.017], [-1.817, 1.819, -12.006], [-1.59, 3.212, -10.186], [-7.918, 3.263, -10.165], [-4.792, 5.191, -10.136], [-4.757, 3.248, -10.149], [-1.616, 5.148, -10.089], [-8.016, 5.201, -10.061], [-9.549, 2.592, -9.26], [-6.398, 0.646, -9.206], [-6.358, 2.606, -9.209], [-3.18, 2.59, -9.19], [-3.213, 0.622, -9.161], [-0.032, 0.635, -9.149], [-9.559, 3.23, -7.4], [-6.382, 5.19, -7.344], [-6.372, 3.235, -7.373], [-3.183, 3.23, -7.359], [-3.197, 5.183, -7.322], [-0.008, 5.186, -7.318], [-7.972, 0.639, -6.434], [-4.794, 0.639, -6.434], [-1.601, 0.636, -6.424], [-7.972, 2.596, -6.447], [-1.583, 2.591, -6.443], [-4.782, 2.594, -6.434], [-4.784, -0.0, -4.588], [-4.783, 3.238, -4.605], [-1.595, -0.002, -4.584], [-1.592, 3.236, -4.609], [-7.97, -0.0, -4.589], [-7.972, 3.236, -4.612], [-6.377, 2.599, -3.682], [-6.377, 0.642, -3.682], [-3.188, 2.599, -3.682], [-3.188, 0.642, -3.682], [0.0, 2.599, -3.682], [0.0, 0.642, -3.682], [-3.188, 0.002, -1.841], [-3.188, 3.239, -1.841], [0.0, 0.002, -1.841], [0.0, 3.239, -1.841], [-6.377, 0.002, -1.841], [-6.377, 3.239, -1.841], [-4.783, 2.599, -0.92], [-4.783, 0.642, -0.92], [-1.594, 2.599, -0.92], [-1.594, 0.642, -0.92], [-7.971, 2.599, -0.92], [-7.971, 0.642, -0.92], [-1.594, 0.002, 0.92], [-1.594, 3.239, 0.92], [-7.971, 0.002, 0.92], [-7.971, 3.239, 0.92], [-4.783, 0.002, 0.92], [-4.783, 3.239, 0.92], [-3.188, 2.599, 1.841], [-3.188, 0.642, 1.841], [0.0, 2.599, 1.841], [0.0, 0.642, 1.841], [-6.377, 2.599, 1.841], [-6.377, 0.642, 1.841], [0.0, 0.002, 3.682], [0.0, 3.239, 3.682], [-6.377, 0.002, 3.682], [-6.377, 3.239, 3.682], [-3.188, 0.002, 3.682], [-3.188, 3.239, 3.682], [-1.599, 2.601, 4.607], [-1.596, 0.642, 4.602], [-7.97, 2.6, 4.589], [-7.971, 0.647, 4.577], [-4.777, 2.601, 4.606], [-4.781, 0.643, 4.601], [-7.97, 5.197, 6.394], [-4.769, 5.2, 6.436], [-1.605, 5.2, 6.438], [-7.97, 3.244, 6.431], [-4.765, 3.242, 6.459], [-1.611, 3.241, 6.461], [-9.55, 0.652, 7.309], [-6.39, 0.652, 7.308], [-0.006, 2.604, 7.337], [-6.367, 2.605, 7.338], [-3.188, 0.634, 7.378], [-3.189, 2.593, 7.424], [-9.522, 5.209, 9.127], [-6.414, 5.209, 9.124], [-9.561, 3.264, 9.187], [-6.378, 3.264, 9.189], [-3.188, 5.18, 9.226], [-3.194, 3.231, 9.305], [-1.551, 0.664, 9.994], [-4.823, 0.666, 10.002], [-7.97, 2.557, 9.995], [-7.966, 0.662, 10.106], [-1.56, 2.626, 10.238], [-4.824, 2.624, 10.251], [-0.985, 0.136, 11.972], [-5.397, 0.109, 11.968], [-7.909, 1.03, 12.151], [-0.901, 2.76, 12.683], [-5.523, 2.762, 12.736], [-8.012, 3.652, 12.797], [-3.196, 4.24, 12.924], [-3.202, 1.69, 13.233], [-6.562, 1.457, 14.74], [-9.61, 1.45, 14.807], [-1.574, 4.09, 14.92], [-4.79, 4.083, 14.89], [-8.058, 4.062, 16.148], [-3.215, 1.508, 16.241], [-8.047, 1.511, 16.94], [-3.235, 4.098, 16.996], [-0.859, 2.802, 17.109], [-5.655, 0.206, 16.906], [-0.844, 0.207, 17.842], [-5.656, 2.794, 17.725], [-8.826, 2.829, 19.207], [-4.083, 0.234, 19.146], [-7.26, 0.221, 19.093], [-2.425, 2.729, 19.21]]}, "structure_relaxed_in_r2scan": {"lattice_angstrom": [[0.0, 5.194, 0.0], [-9.565, 0.0, 0.0], [-4.721, -0.349, 35.661]], "species": ["Sn", "Sn", "Co", "Co", "Co", "Co", "Sn", "Sn", "Sn", "Sn", "Sn", "N", "N", "Ga", "N", "Ga", "Ga", "Ga", "N", "Ga", "Ga", "N", "N", "N", "Ga", "N", "N", "Ga", "Ga", "N", "N", "N", "Ga", "Ga", "Ga", "Ga", "N", "Ga", "N", "Ga", "N", "Ga", "N", "Ga", "N", "Ga", "N", "Ga", "N", "Ga", "N", "Ga", "N", "Ga", "N", "Ga", "N", "Ga", "N", "Ga", "N", "Ga", "N", "Ga", "N", "Ga", "N", "Ga", "N", "Ga", "N", "Ga", "N", "Ga", "N", "Ga", "N", "Ga", "N", "Ga", "N", "Ga", "N", "Ga", "Ga", "Ga", "N", "N", "N", "N", "N", "Ga", "Ga", "N", "Ga", "Ga", "Ga", "N", "N", "Ga", "N", "N", "N", "Ga", "N", "Ga", "Ga", "Sn", "Sn", "Co", "Co", "Co", "Sn", "Co", "Sn", "Sn", "Sn", "Sn", "Sn", "Sn", "Sn", "Co", "Co", "Co", "Co", "Sn", "Sn", "Sn", "Sn", "Sn", "Sn"], "cartesian_positions_angstrom": [[-0.779, 3.1, -14.867], [-6.082, 0.644, -14.757], [-8.178, 4.395, -14.469], [-1.062, 0.528, -14.492], [-5.608, 3.217, -14.218], [-3.145, 2.153, -14.053], [-3.379, 4.667, -13.821], [-8.776, 0.651, -12.618], [-7.563, 3.113, -12.391], [-4.818, 2.018, -12.026], [-1.788, 1.781, -11.99], [-1.583, 3.213, -10.187], [-7.915, 3.276, -10.154], [-4.802, 5.208, -10.148], [-4.747, 3.258, -10.15], [-1.631, 5.157, -10.097], [-8.015, 5.214, -10.058], [-9.543, 2.602, -9.257], [-6.398, 0.659, -9.193], [-6.353, 2.619, -9.209], [-3.173, 2.599, -9.19], [-3.225, 0.63, -9.148], [-0.035, 0.644, -9.147], [-9.556, 3.234, -7.392], [-6.382, 5.196, -7.346], [-6.368, 3.242, -7.365], [-3.18, 3.234, -7.354], [-3.202, 5.188, -7.324], [-0.009, 5.19, -7.325], [-7.973, 0.642, -6.43], [-4.796, 0.642, -6.425], [-1.602, 0.639, -6.422], [-7.97, 2.597, -6.449], [-1.581, 2.592, -6.445], [-4.78, 2.595, -6.435], [-4.785, -0.0, -4.588], [-4.782, 3.239, -4.601], [-1.595, -0.001, -4.588], [-1.591, 3.237, -4.606], [-7.97, 0.0, -4.592], [-7.971, 3.238, -4.608], [-6.377, 2.599, -3.682], [-6.377, 0.642, -3.682], [-3.188, 2.599, -3.682], [-3.188, 0.642, -3.682], [0.0, 2.599, -3.682], [0.0, 0.642, -3.682], [-3.188, 0.002, -1.841], [-3.188, 3.239, -1.841], [0.0, 0.002, -1.841], [0.0, 3.239, -1.841], [-6.377, 0.002, -1.841], [-6.377, 3.239, -1.841], [-4.783, 2.599, -0.92], [-4.783, 0.642, -0.92], [-1.594, 2.599, -0.92], [-1.594, 0.642, -0.92], [-7.971, 2.599, -0.92], [-7.971, 0.642, -0.92], [-1.594, 0.002, 0.92], [-1.594, 3.239, 0.92], [-7.971, 0.002, 0.92], [-7.971, 3.239, 0.92], [-4.783, 0.002, 0.92], [-4.783, 3.239, 0.92], [-3.188, 2.599, 1.841], [-3.188, 0.642, 1.841], [0.0, 2.599, 1.841], [0.0, 0.642, 1.841], [-6.377, 2.599, 1.841], [-6.377, 0.642, 1.841], [0.0, 0.002, 3.682], [0.0, 3.239, 3.682], [-6.377, 0.002, 3.682], [-6.377, 3.239, 3.682], [-3.188, 0.002, 3.682], [-3.188, 3.239, 3.682], [-1.6, 2.6, 4.609], [-1.596, 0.643, 4.598], [-7.971, 2.599, 4.591], [-7.971, 0.648, 4.57], [-4.778, 2.6, 4.609], [-4.78, 0.643, 4.597], [-7.97, 5.197, 6.391], [-4.769, 5.199, 6.437], [-1.606, 5.199, 6.438], [-7.968, 3.245, 6.428], [-4.764, 3.242, 6.457], [-1.612, 3.242, 6.457], [-9.549, 0.653, 7.298], [-6.389, 0.653, 7.3], [-0.005, 2.603, 7.339], [-6.369, 2.603, 7.343], [-3.188, 0.638, 7.374], [-3.188, 2.593, 7.427], [-9.522, 5.208, 9.118], [-6.415, 5.209, 9.118], [-9.559, 3.262, 9.181], [-6.379, 3.262, 9.19], [-3.185, 5.18, 9.226], [-3.191, 3.232, 9.3], [-1.547, 0.671, 9.987], [-4.823, 0.669, 9.997], [-7.973, 2.558, 10.021], [-7.967, 0.662, 10.085], [-1.553, 2.636, 10.248], [-4.822, 2.631, 10.251], [-0.97, 0.153, 11.972], [-5.42, 0.14, 11.974], [-7.924, 1.037, 12.14], [-0.926, 2.785, 12.687], [-5.479, 2.781, 12.726], [-8.008, 3.658, 12.778], [-3.208, 4.206, 12.881], [-3.193, 1.65, 13.258], [-6.586, 1.468, 14.694], [-9.628, 1.475, 14.81], [-1.581, 4.098, 14.913], [-4.77, 4.074, 14.876], [-8.069, 4.074, 16.143], [-3.215, 1.47, 16.25], [-8.044, 1.531, 16.956], [-3.242, 4.05, 17.006], [-0.913, 2.777, 17.133], [-5.62, 0.247, 16.86], [-0.832, 0.185, 17.865], [-5.669, 2.81, 17.713], [-8.848, 2.783, 19.22], [-4.103, 0.208, 19.142], [-7.209, 0.216, 19.046], [-2.44, 2.737, 19.261]]}}, {"contact_face": "(100)", "contact_strains_percent": [1.1, -4.4], "area_angstrom2": 33.1, "formula": "Co8Ga32N32Sn16", "electron_barrier_eV": 1.16, "hole_barrier_eV": 1.99, "interface_energy_J_per_m2": 1.59, "k_mesh": [6, 4, 1], "largest_force_eV_per_angstrom": 0.087, "relaxation_settled": true, "thickest_mixed_layer_angstrom": 0.0, "contact_atoms": 24, "contact_atoms_over_3.6_angstrom_from_the_semiconductors": 16, "structure_from_the_learned_potential": {"lattice_angstrom": [[0.0, 5.194, 0.0], [-6.377, 0.0, 0.0], [2.803, -2.588, 35.456]], "species": ["Co", "Co", "Sn", "Sn", "Sn", "Sn", "Co", "N", "Ga", "N", "Ga", "Ga", "N", "Ga", "N", "N", "Ga", "N", "Ga", "N", "N", "Ga", "Ga", "Ga", "N", "Ga", "N", "Ga", "N", "Ga", "N", "Ga", "N", "Ga", "N", "Ga", "N", "Ga", "N", "Ga", "N", "Ga", "N", "Ga", "N", "Ga", "N", "Ga", "N", "Ga", "N", "Ga", "N", "Ga", "N", "Ga", "Ga", "N", "N", "Ga", "N", "Ga", "N", "N", "Ga", "N", "Ga", "Ga", "N", "Ga", "N", "Co", "Sn", "Sn", "Sn", "Sn", "Co", "Co", "Sn", "Sn", "Sn", "Sn", "Co", "Co", "Sn", "Sn", "Sn", "Sn"], "cartesian_positions_angstrom": [[-4.564, 1.884, -14.618], [-4.63, 4.484, -14.483], [-2.541, 3.241, -13.564], [-0.297, 0.562, -13.444], [-3.594, 0.674, -12.422], [-5.552, 3.119, -12.283], [-1.428, 2.015, -11.69], [-1.598, 3.225, -10.179], [-1.591, 5.197, -10.151], [-4.807, 3.263, -10.153], [-4.743, 5.197, -10.021], [-3.19, 2.597, -9.254], [-6.365, 0.641, -9.202], [-0.012, 2.604, -9.205], [-3.159, 0.639, -9.129], [-3.196, 3.228, -7.385], [-0.0, 5.186, -7.335], [-0.003, 3.232, -7.365], [-3.179, 5.182, -7.313], [-4.785, 0.637, -6.431], [-1.586, 0.638, -6.424], [-1.602, 2.593, -6.445], [-4.781, 2.592, -6.443], [-4.784, -0.001, -4.588], [-4.783, 3.237, -4.606], [-1.592, -0.002, -4.585], [-1.596, 3.237, -4.608], [0.0, 2.599, -3.682], [0.0, 0.642, -3.682], [-3.188, 2.599, -3.682], [-3.188, 0.642, -3.682], [-3.188, 0.002, -1.841], [-3.188, 3.239, -1.841], [0.0, 0.002, -1.841], [0.0, 3.239, -1.841], [-4.783, 2.599, -0.92], [-4.783, 0.642, -0.92], [-1.594, 2.599, -0.92], [-1.594, 0.642, -0.92], [-1.594, 0.002, 0.92], [-1.594, 3.239, 0.92], [-4.783, 0.002, 0.92], [-4.783, 3.239, 0.92], [-3.188, 2.599, 1.841], [-3.188, 0.642, 1.841], [0.0, 2.599, 1.841], [0.0, 0.642, 1.841], [0.0, 0.002, 3.682], [0.0, 3.239, 3.682], [-3.188, 0.002, 3.682], [-3.188, 3.239, 3.682], [-1.592, 2.598, 4.588], [-1.595, 0.643, 4.606], [-4.784, 2.597, 4.585], [-4.781, 0.642, 4.607], [-1.596, 5.196, 6.443], [-4.774, 5.197, 6.445], [-4.791, 3.243, 6.424], [-1.592, 3.241, 6.43], [-3.197, 2.594, 7.314], [-6.374, 0.645, 7.364], [0.001, 2.6, 7.335], [-3.182, 0.641, 7.386], [-3.219, 3.25, 9.13], [-6.366, 5.215, 9.203], [-0.013, 3.252, 9.202], [-3.188, 5.207, 9.254], [-1.634, 2.615, 10.02], [-1.571, 0.681, 10.152], [-4.787, 2.614, 10.153], [-4.782, 0.643, 10.181], [-4.946, 4.618, 11.686], [-0.826, 0.529, 12.28], [-2.783, 3.281, 12.425], [-6.074, 3.168, 13.446], [-3.835, 0.652, 13.565], [-1.741, 1.896, 14.479], [-1.812, 4.49, 14.617], [-6.032, 0.579, 15.576], [-3.93, 3.192, 15.587], [-0.728, 3.176, 16.675], [-2.842, 0.602, 16.69], [-4.974, 4.486, 17.728], [-4.974, 1.882, 17.726], [-2.846, 3.177, 18.781], [-0.727, 0.6, 18.769], [-3.919, 0.582, 19.88], [-6.018, 3.192, 19.873]]}, "structure_relaxed_in_r2scan": {"lattice_angstrom": [[0.0, 5.194, 0.0], [-6.377, 0.0, 0.0], [2.671, -2.582, 35.54]], "species": ["Co", "Co", "Sn", "Sn", "Sn", "Sn", "Co", "N", "Ga", "N", "Ga", "Ga", "N", "Ga", "N", "N", "Ga", "N", "Ga", "N", "N", "Ga", "Ga", "Ga", "N", "Ga", "N", "Ga", "N", "Ga", "N", "Ga", "N", "Ga", "N", "Ga", "N", "Ga", "N", "Ga", "N", "Ga", "N", "Ga", "N", "Ga", "N", "Ga", "N", "Ga", "N", "Ga", "N", "Ga", "N", "Ga", "Ga", "N", "N", "Ga", "N", "Ga", "N", "N", "Ga", "N", "Ga", "Ga", "N", "Ga", "N", "Co", "Sn", "Sn", "Sn", "Sn", "Co", "Co", "Sn", "Sn", "Sn", "Sn", "Co", "Co", "Sn", "Sn", "Sn", "Sn"], "cartesian_positions_angstrom": [[-4.485, 1.889, -14.643], [-4.536, 4.496, -14.532], [-2.471, 3.234, -13.563], [-0.217, 0.556, -13.457], [-3.559, 0.67, -12.417], [-5.513, 3.121, -12.295], [-1.379, 1.994, -11.686], [-1.616, 3.23, -10.164], [-1.605, 5.212, -10.151], [-4.823, 3.28, -10.156], [-4.751, 5.226, -10.046], [-3.2, 2.61, -9.252], [-6.373, 0.653, -9.197], [-0.027, 2.618, -9.209], [-3.173, 0.653, -9.121], [-3.204, 3.236, -7.378], [-0.004, 5.191, -7.342], [-0.008, 3.239, -7.364], [-3.188, 5.188, -7.316], [-4.792, 0.641, -6.426], [-1.59, 0.642, -6.424], [-1.608, 2.596, -6.449], [-4.787, 2.596, -6.444], [-4.785, -0.001, -4.59], [-4.784, 3.238, -4.603], [-1.592, -0.001, -4.589], [-1.597, 3.238, -4.606], [0.0, 2.599, -3.682], [0.0, 0.642, -3.682], [-3.188, 2.599, -3.682], [-3.188, 0.642, -3.682], [-3.188, 0.002, -1.841], [-3.188, 3.239, -1.841], [0.0, 0.002, -1.841], [0.0, 3.239, -1.841], [-4.783, 2.599, -0.92], [-4.783, 0.642, -0.92], [-1.594, 2.599, -0.92], [-1.594, 0.642, -0.92], [-1.594, 0.002, 0.92], [-1.594, 3.239, 0.92], [-4.783, 0.002, 0.92], [-4.783, 3.239, 0.92], [-3.188, 2.599, 1.841], [-3.188, 0.642, 1.841], [0.0, 2.599, 1.841], [0.0, 0.642, 1.841], [0.0, 0.002, 3.682], [0.0, 3.239, 3.682], [-3.188, 0.002, 3.682], [-3.188, 3.239, 3.682], [-1.591, 2.597, 4.59], [-1.593, 0.642, 4.602], [-4.784, 2.597, 4.589], [-4.78, 0.642, 4.605], [-1.586, 5.196, 6.443], [-4.765, 5.196, 6.448], [-4.783, 3.242, 6.422], [-1.582, 3.242, 6.424], [-3.185, 2.594, 7.314], [-6.365, 0.646, 7.361], [0.009, 2.598, 7.34], [-3.169, 0.643, 7.377], [-3.196, 3.256, 9.118], [-6.342, 5.22, 9.206], [0.004, 3.256, 9.192], [-3.168, 5.212, 9.25], [-1.616, 2.634, 10.041], [-1.544, 0.689, 10.154], [-4.763, 2.623, 10.148], [-4.752, 0.641, 10.159], [-4.974, 4.6, 11.682], [-0.838, 0.534, 12.29], [-2.792, 3.276, 12.412], [-6.13, 3.163, 13.449], [-3.873, 0.648, 13.554], [-1.806, 1.911, 14.528], [-1.854, 4.499, 14.633], [-6.092, 0.59, 15.599], [-3.972, 3.191, 15.607], [-0.766, 3.178, 16.696], [-2.904, 0.601, 16.699], [-5.018, 4.468, 17.764], [-5.019, 1.864, 17.766], [-2.896, 3.178, 18.835], [-0.758, 0.601, 18.832], [-3.948, 0.59, 19.932], [-6.069, 3.192, 19.924]]}}, {"contact_face": "(100)", "contact_strains_percent": [1.5, -4.8], "area_angstrom2": 66.2, "formula": "Co19Ga64N64Sn36", "electron_barrier_eV": 0.99, "hole_barrier_eV": 2.16, "interface_energy_J_per_m2": 1.68, "k_mesh": [4, 4, 1], "largest_force_eV_per_angstrom": 0.082, "relaxation_settled": true, "thickest_mixed_layer_angstrom": 0.0, "contact_atoms": 55, "contact_atoms_over_3.6_angstrom_from_the_semiconductors": 40, "structure_from_the_learned_potential": {"lattice_angstrom": [[3.188, 5.194, 0.0], [-9.565, 5.194, 0.0], [-2.168, -1.299, 37.392]], "species": ["Sn", "Sn", "Sn", "Sn", "Co", "Co", "Co", "Co", "Sn", "Sn", "Sn", "Co", "Sn", "Co", "Sn", "Sn", "Ga", "Ga", "N", "N", "Ga", "Ga", "N", "N", "N", "Ga", "Ga", "N", "N", "N", "Ga", "Ga", "Ga", "N", "N", "Ga", "Ga", "Ga", "N", "N", "N", "N", "N", "N", "Ga", "Ga", "Ga", "Ga", "Ga", "N", "Ga", "N", "Ga", "N", "Ga", "N", "Ga", "N", "Ga", "N", "Ga", "N", "Ga", "N", "Ga", "N", "Ga", "N", "Ga", "N", "Ga", "N", "Ga", "N", "Ga", "N", "Ga", "N", "Ga", "N", "Ga", "N", "Ga", "N", "Ga", "N", "Ga", "N", "Ga", "N", "Ga", "N", "Ga", "N", "Ga", "N", "Ga", "N", "Ga", "N", "Ga", "N", "Ga", "N", "Ga", "N", "Ga", "N", "Ga", "N", "Ga", "N", "Ga", "Ga", "Ga", "Ga", "N", "N", "N", "N", "Ga", "Ga", "N", "Ga", "N", "N", "N", "Ga", "N", "N", "Ga", "N", "Ga", "Ga", "Ga", "N", "Ga", "Ga", "N", "N", "N", "N", "Ga", "Ga", "Sn", "Sn", "Sn", "Sn", "Sn", "Co", "Sn", "Co", "Co", "Co", "Co", "Sn", "Sn", "Sn", "Sn", "Sn", "Sn", "Sn", "Sn", "Co", "Co", "Co", "Co", "Sn", "Sn", "Sn", "Sn", "Sn", "Sn", "Sn", "Sn", "Co", "Co", "Co", "Co", "Sn", "Sn", "Sn", "Sn"], "cartesian_positions_angstrom": [[-1.29, 3.278, -15.046], [-2.618, 6.231, -14.975], [-6.165, 5.789, -14.906], [2.18, 3.617, -14.76], [-8.34, 4.653, -14.017], [-3.532, 2.187, -13.966], [-1.133, 0.902, -13.891], [-6.032, 3.38, -13.895], [-3.967, 4.703, -12.931], [-0.042, 5.004, -12.824], [-8.55, 6.641, -12.536], [-6.232, 5.662, -12.38], [-5.013, 7.952, -12.256], [2.023, 3.718, -12.125], [-1.772, 2.676, -12.113], [-1.951, 7.253, -11.914], [-4.868, 5.158, -10.187], [-7.877, 5.205, -10.152], [1.648, 3.263, -10.16], [-4.764, 8.459, -10.114], [1.628, 5.158, -10.062], [-1.635, 5.189, -10.062], [-1.625, 3.236, -10.063], [-4.806, 3.184, -10.058], [0.042, 0.664, -9.248], [0.055, 2.608, -9.248], [-6.356, 7.797, -9.22], [0.009, 5.818, -9.206], [-3.261, 5.8, -9.2], [-6.363, 5.85, -9.144], [-3.234, 7.768, -9.151], [-3.222, 2.579, -9.145], [-6.36, 10.39, -7.367], [0.009, 3.227, -7.392], [-6.373, 8.439, -7.372], [-3.216, 5.178, -7.338], [0.007, 5.176, -7.337], [-6.375, 5.185, -7.322], [-3.197, 8.422, -7.332], [-3.193, 3.224, -7.333], [-1.6, 5.821, -6.454], [1.604, 5.831, -6.455], [-7.973, 5.84, -6.438], [-4.789, 5.834, -6.419], [-7.962, 7.795, -6.445], [-1.58, 2.593, -6.441], [-4.796, 7.791, -6.422], [-1.602, 7.778, -6.418], [-1.595, 5.191, -4.594], [-1.591, 3.235, -4.609], [1.598, 5.195, -4.597], [1.593, 3.239, -4.61], [-4.783, 5.191, -4.582], [-4.784, 3.235, -4.596], [-7.973, 5.198, -4.592], [-4.786, 8.436, -4.596], [-3.188, 2.599, -3.682], [0.0, 5.836, -3.682], [0.0, 2.599, -3.682], [0.0, 0.642, -3.682], [-3.188, 7.792, -3.682], [-3.188, 5.836, -3.682], [-6.377, 7.792, -3.682], [-6.377, 5.836, -3.682], [0.0, 5.196, -1.841], [0.0, 3.239, -1.841], [0.0, 0.002, -1.841], [-6.377, 8.433, -1.841], [-3.188, 5.196, -1.841], [-3.188, 3.239, -1.841], [-6.377, 5.196, -1.841], [-3.188, 8.433, -1.841], [-1.594, 2.599, -0.92], [1.594, 5.836, -0.92], [1.594, 2.599, -0.92], [-7.971, 5.836, -0.92], [-4.783, 2.599, -0.92], [-1.594, 5.836, -0.92], [-4.783, 7.792, -0.92], [-4.783, 5.836, -0.92], [1.594, 5.196, 0.92], [1.594, 3.239, 0.92], [-7.971, 5.196, 0.92], [-4.783, 8.433, 0.92], [-1.594, 5.196, 0.92], [-1.594, 3.239, 0.92], [-4.783, 5.196, 0.92], [-4.783, 3.239, 0.92], [0.0, 2.599, 1.841], [0.0, 0.642, 1.841], [-6.377, 7.792, 1.841], [-6.377, 5.836, 1.841], [-3.188, 2.599, 1.841], [0.0, 5.836, 1.841], [-3.188, 7.792, 1.841], [-3.188, 5.836, 1.841], [0.0, 0.002, 3.682], [-6.377, 8.433, 3.682], [-6.377, 5.196, 3.682], [-3.188, 8.433, 3.682], [0.0, 5.196, 3.682], [0.0, 3.239, 3.682], [-3.188, 5.196, 3.682], [-3.188, 3.239, 3.682], [1.601, 2.599, 4.597], [-7.971, 5.837, 4.61], [-4.789, 7.794, 4.593], [-4.784, 5.84, 4.605], [-1.591, 2.597, 4.585], [1.597, 5.834, 4.605], [-4.786, 2.595, 4.576], [-1.595, 5.834, 4.604], [1.604, 5.195, 6.435], [-7.962, 5.198, 6.442], [-1.596, 5.196, 6.438], [-4.788, 5.201, 6.438], [-4.802, 3.245, 6.409], [-1.585, 3.236, 6.436], [-4.806, 8.439, 6.442], [1.614, 3.238, 6.453], [-3.21, 2.599, 7.285], [-3.207, 7.787, 7.303], [0.011, 5.838, 7.347], [0.019, 2.59, 7.325], [-3.194, 5.838, 7.363], [0.01, 0.63, 7.383], [-6.375, 5.842, 7.384], [-6.37, 7.79, 7.397], [-3.241, 3.276, 9.12], [-3.235, 8.461, 9.125], [0.008, 5.218, 9.194], [0.03, 3.26, 9.179], [-6.354, 10.353, 9.212], [-6.366, 5.207, 9.222], [-3.19, 5.228, 9.226], [-6.374, 8.397, 9.313], [-1.616, 2.626, 9.926], [-1.671, 7.804, 9.973], [-1.56, 5.894, 10.047], [1.628, 5.891, 10.078], [-7.965, 5.793, 10.175], [-4.793, 5.802, 10.176], [-8.004, 7.74, 10.176], [-4.7, 7.775, 10.232], [-8.028, 4.76, 12.121], [1.713, 5.6, 12.239], [-2.408, 3.504, 12.269], [-4.656, 5.686, 12.413], [-1.411, 6.328, 12.397], [-3.319, 7.952, 12.45], [0.656, 2.957, 12.849], [-4.23, 3.431, 13.997], [-6.446, 4.853, 14.062], [-9.012, 5.987, 14.126], [-1.617, 2.148, 14.22], [-3.271, 7.584, 14.946], [-6.736, 7.177, 14.979], [-1.861, 4.544, 15.06], [1.551, 4.876, 15.171], [-0.01, 2.322, 16.228], [-4.789, 4.982, 16.041], [-0.323, 7.133, 16.033], [-5.082, 9.685, 16.062], [-2.56, 6.06, 17.047], [-7.353, 8.586, 17.226], [-0.163, 4.74, 17.248], [-4.927, 7.348, 17.158], [-2.682, 8.439, 18.166], [2.091, 5.801, 18.299], [-2.418, 3.653, 18.205], [-7.199, 6.216, 18.217], [-0.825, 6.274, 19.249], [-5.612, 8.816, 19.3], [-4.282, 5.838, 19.239], [0.505, 3.211, 19.352], [-6.566, 4.714, 20.29], [-1.718, 2.155, 20.369], [-4.137, 3.467, 20.29], [-8.954, 6.016, 20.474], [-6.684, 7.052, 21.418], [-1.847, 4.536, 21.392], [-3.222, 7.553, 21.371], [1.561, 4.947, 21.445]]}, "structure_relaxed_in_r2scan": {"lattice_angstrom": [[3.188, 5.194, 0.0], [-9.565, 5.194, 0.0], [-2.218, -1.297, 37.455]], "species": ["Sn", "Sn", "Sn", "Sn", "Co", "Co", "Co", "Co", "Sn", "Sn", "Sn", "Co", "Sn", "Co", "Sn", "Sn", "Ga", "Ga", "N", "N", "Ga", "Ga", "N", "N", "N", "Ga", "Ga", "N", "N", "N", "Ga", "Ga", "Ga", "N", "N", "Ga", "Ga", "Ga", "N", "N", "N", "N", "N", "N", "Ga", "Ga", "Ga", "Ga", "Ga", "N", "Ga", "N", "Ga", "N", "Ga", "N", "Ga", "N", "Ga", "N", "Ga", "N", "Ga", "N", "Ga", "N", "Ga", "N", "Ga", "N", "Ga", "N", "Ga", "N", "Ga", "N", "Ga", "N", "Ga", "N", "Ga", "N", "Ga", "N", "Ga", "N", "Ga", "N", "Ga", "N", "Ga", "N", "Ga", "N", "Ga", "N", "Ga", "N", "Ga", "N", "Ga", "N", "Ga", "N", "Ga", "N", "Ga", "N", "Ga", "N", "Ga", "N", "Ga", "Ga", "Ga", "Ga", "N", "N", "N", "N", "Ga", "Ga", "N", "Ga", "N", "N", "N", "Ga", "N", "N", "Ga", "N", "Ga", "Ga", "Ga", "N", "Ga", "Ga", "N", "N", "N", "N", "Ga", "Ga", "Sn", "Sn", "Sn", "Sn", "Sn", "Co", "Sn", "Co", "Co", "Co", "Co", "Sn", "Sn", "Sn", "Sn", "Sn", "Sn", "Sn", "Sn", "Co", "Co", "Co", "Co", "Sn", "Sn", "Sn", "Sn", "Sn", "Sn", "Sn", "Sn", "Co", "Co", "Co", "Co", "Sn", "Sn", "Sn", "Sn"], "cartesian_positions_angstrom": [[-1.218, 3.248, -15.11], [-2.547, 6.256, -14.993], [-6.072, 5.788, -14.932], [2.281, 3.602, -14.686], [-8.209, 4.65, -14.061], [-3.481, 2.205, -13.937], [-1.058, 0.896, -13.983], [-6.012, 3.382, -13.908], [-3.929, 4.716, -12.942], [0.036, 5.044, -12.867], [-8.514, 6.587, -12.548], [-6.179, 5.672, -12.393], [-5.007, 7.977, -12.264], [1.968, 3.667, -12.039], [-1.659, 2.705, -12.159], [-1.949, 7.245, -11.924], [-4.893, 5.171, -10.208], [-7.898, 5.235, -10.158], [1.641, 3.265, -10.094], [-4.773, 8.479, -10.106], [1.61, 5.16, -10.066], [-1.66, 5.212, -10.075], [-1.626, 3.253, -10.071], [-4.82, 3.197, -10.057], [0.02, 0.675, -9.23], [0.036, 2.62, -9.232], [-6.354, 7.803, -9.209], [-0.01, 5.834, -9.213], [-3.285, 5.812, -9.198], [-6.374, 5.857, -9.131], [-3.242, 7.783, -9.154], [-3.226, 2.596, -9.163], [-6.367, 10.395, -7.369], [-0.0, 3.237, -7.374], [-6.373, 8.445, -7.355], [-3.228, 5.184, -7.349], [-0.004, 5.186, -7.349], [-6.382, 5.191, -7.324], [-3.204, 8.428, -7.325], [-3.199, 3.23, -7.335], [-1.609, 5.825, -6.455], [1.594, 5.836, -6.453], [-7.98, 5.844, -6.432], [-4.794, 5.836, -6.413], [-7.968, 7.799, -6.445], [-1.59, 2.597, -6.441], [-4.799, 7.791, -6.419], [-1.607, 7.781, -6.425], [-1.596, 5.193, -4.6], [-1.593, 3.237, -4.603], [1.596, 5.196, -4.601], [1.593, 3.241, -4.603], [-4.784, 5.191, -4.584], [-4.783, 3.235, -4.594], [-7.974, 5.198, -4.594], [-4.784, 8.437, -4.589], [-3.188, 2.599, -3.682], [0.0, 5.836, -3.682], [0.0, 2.599, -3.682], [0.0, 0.642, -3.682], [-3.188, 7.792, -3.682], [-3.188, 5.836, -3.682], [-6.377, 7.792, -3.682], [-6.377, 5.836, -3.682], [0.0, 5.196, -1.841], [0.0, 3.239, -1.841], [0.0, 0.002, -1.841], [-6.377, 8.433, -1.841], [-3.188, 5.196, -1.841], [-3.188, 3.239, -1.841], [-6.377, 5.196, -1.841], [-3.188, 8.433, -1.841], [-1.594, 2.599, -0.92], [1.594, 5.836, -0.92], [1.594, 2.599, -0.92], [-7.971, 5.836, -0.92], [-4.783, 2.599, -0.92], [-1.594, 5.836, -0.92], [-4.783, 7.792, -0.92], [-4.783, 5.836, -0.92], [1.594, 5.196, 0.92], [1.594, 3.239, 0.92], [-7.971, 5.196, 0.92], [-4.783, 8.433, 0.92], [-1.594, 5.196, 0.92], [-1.594, 3.239, 0.92], [-4.783, 5.196, 0.92], [-4.783, 3.239, 0.92], [0.0, 2.599, 1.841], [0.0, 0.642, 1.841], [-6.377, 7.792, 1.841], [-6.377, 5.836, 1.841], [-3.188, 2.599, 1.841], [0.0, 5.836, 1.841], [-3.188, 7.792, 1.841], [-3.188, 5.836, 1.841], [0.0, 0.002, 3.682], [-6.377, 8.433, 3.682], [-6.377, 5.196, 3.682], [-3.188, 8.433, 3.682], [0.0, 5.196, 3.682], [0.0, 3.239, 3.682], [-3.188, 5.196, 3.682], [-3.188, 3.239, 3.682], [1.6, 2.6, 4.603], [-7.97, 5.838, 4.604], [-4.79, 7.795, 4.597], [-4.785, 5.842, 4.595], [-1.592, 2.598, 4.593], [1.598, 5.836, 4.598], [-4.786, 2.594, 4.578], [-1.594, 5.833, 4.597], [1.603, 5.196, 6.435], [-7.962, 5.201, 6.443], [-1.598, 5.197, 6.441], [-4.791, 5.202, 6.433], [-4.804, 3.247, 6.399], [-1.59, 3.238, 6.438], [-4.81, 8.443, 6.438], [1.608, 3.24, 6.455], [-3.219, 2.6, 7.297], [-3.206, 7.792, 7.306], [0.013, 5.841, 7.334], [0.011, 2.594, 7.34], [-3.201, 5.844, 7.341], [0.01, 0.635, 7.371], [-6.375, 5.85, 7.373], [-6.373, 7.795, 7.406], [-3.261, 3.284, 9.113], [-3.236, 8.469, 9.108], [0.008, 5.227, 9.192], [0.022, 3.266, 9.185], [-6.355, 10.367, 9.21], [-6.363, 5.211, 9.219], [-3.194, 5.235, 9.209], [-6.38, 8.409, 9.311], [-1.637, 2.651, 9.938], [-1.687, 7.822, 10.027], [-1.569, 5.898, 10.005], [1.63, 5.908, 10.065], [-7.963, 5.803, 10.162], [-4.792, 5.819, 10.167], [-8.01, 7.746, 10.177], [-4.691, 7.785, 10.23], [-8.011, 4.742, 12.119], [1.725, 5.615, 12.235], [-2.431, 3.517, 12.283], [-4.618, 5.708, 12.419], [-1.403, 6.299, 12.336], [-3.288, 7.955, 12.439], [0.688, 2.958, 12.898], [-4.19, 3.472, 14.06], [-6.414, 4.853, 14.033], [-9.0, 5.948, 14.111], [-1.573, 2.158, 14.22], [-3.216, 7.569, 14.923], [-6.721, 7.152, 14.982], [-1.882, 4.53, 15.088], [1.586, 4.865, 15.149], [0.03, 2.302, 16.224], [-4.791, 4.989, 16.067], [-0.308, 7.099, 16.03], [-5.051, 9.661, 16.045], [-2.548, 6.051, 17.085], [-7.33, 8.57, 17.23], [-0.151, 4.721, 17.231], [-4.892, 7.343, 17.17], [-2.67, 8.437, 18.2], [2.102, 5.763, 18.299], [-2.422, 3.645, 18.217], [-7.174, 6.212, 18.225], [-0.822, 6.253, 19.261], [-5.588, 8.821, 19.311], [-4.28, 5.832, 19.276], [0.498, 3.185, 19.364], [-6.558, 4.717, 20.314], [-1.756, 2.127, 20.301], [-4.139, 3.461, 20.329], [-8.968, 6.031, 20.566], [-6.672, 7.059, 21.426], [-1.834, 4.493, 21.424], [-3.194, 7.551, 21.413], [1.584, 4.933, 21.456]]}}], "run_times": ["structure search with the learned potential PET-MAD, 3 runs (88 to 183 atoms): 496 to 702 s each on 16 vCPUs (AMD EPYC).", "r²SCAN relaxation in our DFT code, 3 runs (88 to 183 atoms): 118 to 369 s each on 16 vCPUs (AMD EPYC).", "r²SCAN single point in our DFT code (131 atoms): 970 s on 16 vCPUs (AMD EPYC).", "r²SCAN single point in our DFT code, 2 runs (88 to 183 atoms): 73 to 273 s each on 16 vCPUs (AMD EPYC, Intel Xeon)."]}